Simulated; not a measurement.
{"formula": "TaW3", "space_group": "Immm", "property": "Bader charges", "method": {"name": "r²SCAN, with Bader's analysis of the density", "program": "our DFT code", "known_error": "In our tests on over 100 crystals, our DFT code's and VASP's mean charges of an element differed by 0.01 e in the median, and by about 0.3 e at most, in perchlorates, where our DFT code's match a calculation with all the electrons."}, "notes": ["Sites are numbered by element in the order of the structure's list, and are given only where an element's atoms differ by 0.05 e or more.", "A Bader charge is not an oxidation state: in a salt it's usually smaller, and in an alloy it also counts how the atoms share the space.", "Our own script averages the atoms' charges, and gives any maximum of the density on a bond between two like atoms of a non-metal or metalloid to those atoms.", "Electrons between the atoms, as in an electride, count as an atom's unless the density has a maximum there.", "The values leave out spin–orbit coupling."], "structure": {"cell": {"a": 3.196, "b": 4.516, "c": 9.052}, "sites": [["Ta", "2a", 0, 0, 0], ["W", "2c", 0.5, 0.5, 0], ["W", "4j", 0.5, 0, 0.2535]], "relaxed_in": "r²SCAN", "starting_structure": "a calculated one from the Open Quantum Materials Database"}, "values": {"mean_charges_e": {"Ta": 0.79, "W": -0.26}, "charges_of_unlike_sites_e": {"W1": -0.32, "W2": -0.23}, "mean_basin_volumes_Å3": {"Ta": 14.1, "W": 17.1}}, "ground_state": {"method": "r²SCAN", "program": "our DFT code", "energy_above_hull_meV_per_atom": 5, "magnetic_order": "none"}, "run_times": {"this_property": ["Our DFT code, r²SCAN single point with Bader charges (4 atoms, 3,456 k-points): 35 s on 4 vCPUs (AMD EPYC)."]}}